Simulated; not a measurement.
{"material": "amorphous Al₀.₉Hf₀.₁O₁.₅₅ on Si", "family": "amorphous insulators on silicon, germanium and other cubic channels", "design": {"channel": "Si", "host": "Al", "guest": "Hf", "share": 0.1, "nitrogen": 0}, "what": "band alignment of amorphous Al₀.₉Hf₀.₁O₁.₅₅ and Si(001), as the mean of 10 stacks", "method": "A stack is periodic, with two abrupt interfaces on Si(001), and has no native oxide, interlayer or hydrogen. No fixed charge is added. The insulator has just enough extra anions to take the electrons of the faces' cut bonds. The insulator was melted and quenched between the faces by the learned potential PET-MAD, with every mass set to 25 u, under restraints that keep the channel whole, its back bonds free of anions, the anions apart and the film unpolarised. Then r²SCAN relaxed it for up to about eight steps at one k-point, with the channel's inner planes held, and lined up the two sides by the potentials at their atoms. The insulator's edges are medians over 6 cells of the glass alone, which PET-MAD quenched and r²SCAN relaxed. They are from PBE0 with 1/ε∞ of exact exchange, in one snapshot of PET-MAD's zero-point and 300 K vibrations. The channel's edges are HSE06's at r²SCAN's lattice, with the valence edge raised as spin–orbit coupling raises r²SCAN's. The code is our DFT code, but for the channel's lattice and spin–orbit shift and the glass's ε∞, which are VASP's. VASP is version 6.6.1, in our patched build r9 for the channel, and our patched build r10 for the permittivity. Stacks and cells of the glass are tested by their structures, with limits of our own, and those that fail are left out of the means. A stack fails if no chain of bonds leads through its insulator, if it holds a molecule of N₂, or if it partly crystallised. A cell of the glass fails for either of the last two reasons, and also counts as partly crystallised if neighbouring cations' bond-order vectors q₆ overlap by over 0.5 on average. One with a bond between two anions is also run in r²SCAN on 2×2×2 k-points, and fails unless it has a gap of at least 0.5 eV there. Any that fail several tests are counted under only one. The method's own check against measurements was made without these tests. PET-MAD gives forces in two ways, as the gradient of its energy and by a quicker direct prediction, which needn't agree with it. The glass alone was quenched with the gradient. The stacks, and the glasses in the method's own check against measurements, were quenched with the direct forces. On average, the middles of the stacks' films are 94% as dense as the glass. In 1 of the 10 stacks that count, the potential bends inside the channel as if that had lost electrons to the film. The optical permittivity is from r²SCAN in VASP.", "check_against_measurements": {"summary": "This method failed its check, against internal photoemission from one group on 12 channels and photoemission from seven groups on silicon. Between channels, a change in the insulator's conduction edge over the channel's valence edge was 0.68 eV off (root mean square), where 0.5 was allowed and predicting no change gives 0.70. A change of insulator was 0.69 eV off for electrons, against 0.64, and 0.87 for holes, against 0.92. Without silica, both were about twice as far off as predicting no change. Against internal photoemission, the conduction edges of insulators other than silica lay 0.5 eV too low on silicon, on average, and 0.5 eV too high on germanium. Barriers for holes were 0.7 eV too high on average, and Al₂O₃'s and HfO₂'s on silicon 0.9 to 2.3 eV too high. Nine of the alloy channels weren't compared, SiGe among them. The channel's gap, which the barrier for electrons subtracts, is unchecked, as are the density, the permittivity and the bonds.", "properties": {}}, "caveats": ["The potential feels no long-range field, and it sets where the ions near the interface end up, and so the interface's dipole. Melting eight pairs again in r²SCAN moved their mean barriers by up to 0.7 eV, and the standard errors leave that out.", "A stack has a gap if r²SCAN gives it over 0.3 eV at its one k-point. The others are averaged in, and the mean is unsound if they are the majority.", "By our own rule, a cell is partly crystallised if its cations' strongest Bragg peak is over half a perfect crystal's. Glassy ones have 0.15 to 0.4 of it, and some lie between.", "The hybrid's gaps of these glasses can miss those of real films by about 2 eV either way. Silica's is 9.9 eV against a measured 8.9 (Afanas'ev and Stesmans, 2000)."], "why_null": "On silicon, melts by this potential put the conduction edges of Al₂O₃, AlN and ZrO₂ 0.9 to 1.7 eV below those from internal photoemission, so such melts' barriers are left null where the cations are mostly Al or mostly Zr.", "against_photoemission": "This very pair wasn't compared. In the check's Al₂O₃ on Si, the insulator's conduction edge over the channel's valence edge is 1.37 eV below the median of 4 series of measurements (whose values span 0.6 eV), and the barrier for holes is 1.87 eV above the median of 6 series of measurements (whose values span 1.0 eV). This design may miss by another amount.", "percent_of_stacks_with_a_gap": 90.0, "channel_gap_ev": 1.117, "values": {"electron_barrier_ev": null, "hole_barrier_ev": null, "insulator_gap_ev": 6.997, "density_g_cm3": 3.883, "optical_permittivity": 2.891}, "standard_errors_of_sampling": {"electron_barrier_ev": null, "hole_barrier_ev": null, "insulator_gap_ev": 0.044, "density_g_cm3": 0.053, "optical_permittivity": 0.033}, "standard_deviation_between_stacks_ev": 0.338, "with_the_glass_edges_from": {"r2scan": {"electron_barrier_ev": null, "hole_barrier_ev": null}, "hse06": {"electron_barrier_ev": null, "hole_barrier_ev": null}, "dielectric_dependent_pbe0_at_rest": {"electron_barrier_ev": null, "hole_barrier_ev": null}}, "tests_of_the_structures": {"stacks": {"calculated": 10, "passed": 10}, "cells_of_the_glass": {"calculated": 6, "passed": 6}}, "definitions": "The barrier for holes is the channel's valence edge less the insulator's, and that for electrons is the insulator's conduction edge less the channel's. By our own rule, the glass's valence edge passes over one filled level for every 20 anions, which in oxides usually puts it 0.2 to 0.7 eV under the highest, and with nitrogen can put it further. Its conduction edge passes over up to as many empty levels that are spread over fewer than ten atoms.", "run_times": ["r²SCAN and HSE06 on the channel's crystal in our DFT code (8 atoms): 26 s on 16 vCPUs (Intel Xeon).", "melt and quench of the insulator on the channel with PET-MAD, 10 runs (234 atoms): 991 to 3,363 s each on 16 vCPUs (AMD EPYC).", "r²SCAN relaxation of the stack in our DFT code, 10 runs (234 atoms): 95 to 232 s each on 16 vCPUs (AMD EPYC, Intel Xeon).", "melt, quench and vibrations of the glass with PET-MAD, on its energy's gradient, 6 runs (120 atoms): 5,559 to 5,728 s each on 4 vCPUs (AMD EPYC).", "r²SCAN relaxation of the glass in our DFT code, 6 runs (120 atoms): 136 to 316 s each on 16 vCPUs (AMD EPYC, Intel Xeon).", "levels of the glass in our DFT code, once with HSE06 and twice with dielectric-dependent PBE0, 6 runs (120 atoms): 265 to 451 s each on 16 vCPUs (AMD EPYC, Intel Xeon)."]}